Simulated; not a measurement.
{"title": "SF₆ breaking its S–F bond, on bare RuAl(110)", "sort": "an etchant's dissociation", "process": "chemical etching, by neutral molecules or atoms in a vacuum, with no ions, light or solvent", "equation": "the surface + SF₆(g) → F (on 1 Al) + SF₅ (on 2 Ru), where S65–F69 and S65–F70 are stretched by over a fifth, where the SF₅ is held only through its F, with no bond from its S to the surface", "notation": "A star marks an atom that is bound to the rest of the solid, a dot a dangling bond, and (g) one molecule or atom in the gas.", "surface": "bare RuAl(110).", "molecules": ["SF₆, sulfur hexafluoride"], "series": [{"series": "A molecule breaks one of its bonds on a bare surface (the surface: bare RuAl(110))", "what_changes": "the etchant", "here": "SF₆"}, {"series": "A molecule breaks one of its bonds on a bare surface (the etchant: SF₆)", "what_changes": "the surface and its site", "here": "bare RuAl(110)"}], "method": {"slab": "The slab was cut from the bulk crystal, with 4 atomic layers. The lowest 2 are held at the bulk's places. For this record DFT relaxed all but the 32 held atoms of the slab's 64 (Al₃₂Ru₃₂), in a periodic cell of 11.91 by 10.31 Å at 125° (1.00 nm²) that is 25 Å high.", "dft": "Plane-wave PAW DFT, with a cutoff of 570 eV (around which the plane waves fade out), a 3×3 mesh of k-points centred on Γ, Gaussian smearing of 0.2 eV and a dipole correction. Each gas is one molecule in a box, at the same cutoff. Structures were converged on r²SCAN+rVV10's own forces, to 0.03 eV/Å unless a doubt says otherwise, by our optimiser, in which a learned potential only chooses the next point. Each energy is then a single point with a search for lower electronic states, magnetic ones included. The values in rev-vdW-DF2 and RPBE are such single points on r²SCAN+rVV10's structures, and not those methods' own minima or saddles. RPBE has no dispersion term, so can put a state that dispersion binds, as it does a large adsorbed molecule, far too high.", "search": "Paths were searched with the potential PET-MAD (PET-MAD-S 1.6, learned from r²SCAN without spin), with D3(BJ) added. From 6 choices of reacting atoms it relaxed 95 poses with the bonds half made, tried to climb from 4 of them to saddles, and drove the bonds from 10 other starts, and found 6 paths, repeats included. The choices were of these sorts: with only F drawn to Ru; with only F drawn to Al; with F drawn to Ru and S to Ru; with F drawn to Ru and S to Al; with F drawn to Al and S to Ru; with F drawn to Al and S to Al. 6 of the lowest paths were then tried in DFT. The record gives one that runs downhill from the gas if there is one, and otherwise the lowest, preferring those without side reactions. Each saddle has a negative curvature in DFT, and was followed down on both sides. A lower path, or another reaction altogether, may exist. Any barrier between the gas and the path's start wasn't searched for in DFT. Beside those counts, a second search from 22 new starts, with another learned potential, offered DFT no further path. The lowest product was sought from poses of the whole gas, and then by 532 relaxations in another learned potential, with the fragments set down at random sites or as in like cases' products. DFT relaxed 1 of the forms that those searches gave, and 1 more, built by rule from this or like cases' products. The times that are listed leave out those searches' runs on the potentials.", "zero_point_terms": "They are harmonic, from the vibrations of 9 atoms at and around the reacting bonds, with all the others held.", "warnings": "The optimiser's points go through the program's interface for dynamics, which can warn of a trajectory's energy whenever the search jumps to an unrelated structure. A real change of electronic state at a given structure shows against its single point, and is then listed as a doubt."}, "known_errors": ["This sort of step hasn't been checked against measurements. Where 17 saddles from the same search were set against experiments, mostly for small molecules on silicon and metals, r²SCAN+rVV10's energy from the gas was off by 0.38 eV on average (70% of their mean size), and too low in 16. In a related check of 14 measured bonds of H, O, Cl and I atoms to metals, r²SCAN+rVV10 overbound by a mean 12% (28% in the four with a halogen), where RPBE erred by 5%.", "In a random 44 steps with a whole barrier, a harder search from another seed moved that by a mean 0.04 eV (3%), and lowered no highest saddle by over 0.05 eV, but in two it found only a barrier 0.3 or 0.5 eV (5 or 48%) higher. Of eight with a partial or stray path, it lowered one by 1.05 eV (75% of those barriers' mean). Of 11 with no barrier, it gave a saddle in one. ", "Energies are electronic ones, extrapolated to no smearing, with no zero-point, thermal or entropy terms and no spin–orbit coupling. They hold for this slab and coverage, and the slab's size wasn't varied for this case."], "doubts": ["Some of these results are doubtful; see the notes after them."], "reacting_bonds": {"mechanism_searched": "One S–F bond parts. The halves were drawn towards open atoms of the surface, but are free to end anywhere, or to part further.", "site_and_mechanism": "with F drawn to Al and S to Al", "bonds_to_break": ["F66–S65"], "pairs_that_the_search_drew_together": ["Al57–F66", "Al59–S65"]}, "outcome": "One saddle was found on the path. The lowest product found in which three of the gas's bonds have parted is F (on 1 Al and 1 Ru) + 2 F (each on 2 Al) + SF₃ (on 1 Ru). DFT also met a lower product, in which more of the gas's bonds have parted, for a reaction energy of -11.62 eV in r²SCAN+rVV10. A separate search gave no usable product with just one of the gas's bonds parted.", "values": [{"quantity": "barrier", "definition": "The energy of the saddle less that of the path's start.", "eV": {"r²SCAN+rVV10": 0.31, "rev-vdW-DF2": 0.03, "RPBE": 0.26}, "agreement": "The slab's 2 methods with dispersion span 0.28 eV, or 90% of r²SCAN+rVV10's value.", "zero_point_term_to_add_eV": {"r²SCAN+rVV10": -0.13}}, {"quantity": "saddle's energy from the gas", "definition": "The energy of the saddle less that of the reactants apart. It's negative where the saddle lies below the gas's level.", "eV": {"r²SCAN+rVV10": 0.03, "rev-vdW-DF2": -0.17, "RPBE": 0.43}, "agreement": "The slab's 2 methods with dispersion lie on both sides of zero, and span 0.20 eV.", "zero_point_term_to_add_eV": {"r²SCAN+rVV10": -0.13}}, {"quantity": "reverse barrier", "definition": "The energy of the saddle less that of the path's end.", "eV": {"r²SCAN+rVV10": 3.01, "rev-vdW-DF2": 2.96, "RPBE": 2.74}, "agreement": "The slab's 2 methods with dispersion span 0.05 eV, or 2% of r²SCAN+rVV10's value.", "zero_point_term_to_add_eV": {"r²SCAN+rVV10": 0.02}}, {"quantity": "largest rise", "definition": "Each method's own largest rise from one state to a later one, between the reactants and the products, among the states that it calculated. In r²SCAN+rVV10 it's from the path's start to the saddle.", "eV": {"r²SCAN+rVV10": 0.31, "rev-vdW-DF2": 0.03, "RPBE": 0.43}, "agreement": "The slab's 2 methods with dispersion span 0.28 eV, or 90% of r²SCAN+rVV10's value.", "zero_point_term_to_add_eV": {"r²SCAN+rVV10": -0.13}}, {"quantity": "adsorption energy", "definition": "The energy of the path's start less that of the reactants apart. It's negative where the gas binds, before it reacts. Only places near the reacting sites were searched.", "eV": {"r²SCAN+rVV10": -0.28, "rev-vdW-DF2": -0.2, "RPBE": 0.17}, "agreement": "The slab's 2 methods with dispersion agree on the sign, and span 0.08 eV, or 29% of r²SCAN+rVV10's value. RPBE, without dispersion, has the opposite sign to r²SCAN+rVV10.", "zero_point_term_to_add_eV": {"r²SCAN+rVV10": 0.0}}, {"quantity": "reaction energy", "definition": "The energy of the path's end less that of the reactants apart. It's negative where the step releases energy. The product is the minimum in which this path ends, and may not be the lowest.", "eV": {"r²SCAN+rVV10": -2.98, "rev-vdW-DF2": -3.14, "RPBE": -2.31}, "agreement": "The slab's 2 methods with dispersion agree on the sign, and span 0.16 eV, or 5% of r²SCAN+rVV10's value. RPBE, without dispersion, has the same sign as r²SCAN+rVV10.", "zero_point_term_to_add_eV": {"r²SCAN+rVV10": -0.15}}, {"quantity": "reaction energy to the lowest product found", "definition": "The energy of a further splitting, to the lowest product of a separate search over sites and conformers, which a learned potential proposed and DFT relaxed. No path to that product was calculated. This case's series take this value. In it S65 is bonded to F68, F71, F67 and Ru51; F66 is bonded to Al59 and Ru54; F69 is bonded to Al61 and Al63; F70 is bonded to Al62 and Al64.", "eV": {"r²SCAN+rVV10": -5.97, "rev-vdW-DF2": -5.73, "RPBE": -4.61}, "agreement": "The slab's 2 methods with dispersion agree on the sign, and span 0.24 eV, or 4% of r²SCAN+rVV10's value. RPBE, without dispersion, has the same sign as r²SCAN+rVV10."}], "rate_constants": {"about": "log₁₀ of rates in s⁻¹ over one saddle at one site, by harmonic transition-state theory. Each takes its method's energies, and r²SCAN+rVV10's quantum vibrations of the atoms that the zero-point terms cover, with those under 50 cm⁻¹ raised to that. The spread is that of the methods with dispersion. It isn't the whole error, since tunnelling, other paths, anharmonic motion and the other atoms' entropy are left out. None is given where a barrier is too low for the theory, or from a molecule that the method binds by under 3kT. They haven't been checked against measurements, and aren't rates of growth or etching.", "tables": [{"of": "From the gas over the saddle. It's for a free site and an ideal gas at 1 Torr, and holds while adsorbed molecules mostly desorb again. None is given where they would mostly fill the site.", "rates": [{"celsius": 25, "log10_per_second": {"r²SCAN+rVV10": 3.7, "rev-vdW-DF2": null, "RPBE": -3.2}}, {"celsius": 250, "log10_per_second": {"r²SCAN+rVV10": 3.8, "rev-vdW-DF2": null, "RPBE": -0.1}}, {"celsius": 600, "log10_per_second": {"r²SCAN+rVV10": 4.1, "rev-vdW-DF2": null, "RPBE": 1.8}}]}, {"of": "From the path's start over the saddle. The molecule can desorb instead, so this doesn't rank gases by how readily they react.", "rates": [{"celsius": 25, "log10_per_second": {"r²SCAN+rVV10": 9.6, "rev-vdW-DF2": null, "RPBE": null}}, {"celsius": 250, "log10_per_second": {"r²SCAN+rVV10": 11.3, "rev-vdW-DF2": null, "RPBE": null}}]}, {"of": "Backwards from the path's end over the saddle.", "rates": [{"celsius": 25, "log10_per_second": {"r²SCAN+rVV10": -39.1, "rev-vdW-DF2": -38.3, "RPBE": -34.5}, "spread_in_decades": 0.8}, {"celsius": 250, "log10_per_second": {"r²SCAN+rVV10": -17.1, "rev-vdW-DF2": -16.7, "RPBE": -14.6}, "spread_in_decades": 0.4}, {"celsius": 600, "log10_per_second": {"r²SCAN+rVV10": -5.5, "rev-vdW-DF2": -5.3, "RPBE": -4.0}, "spread_in_decades": 0.2}]}]}, "notes": ["In rev-vdW-DF2 the atoms' moments differ much from r²SCAN+rVV10's in the surface before the step, the path's start, the saddle and the path's end.", "In RPBE the atoms' moments differ much from r²SCAN+rVV10's in the surface before the step, the path's start, the saddle and the path's end."], "states": {"about": "All of these are r²SCAN+rVV10's, unless a key names another method. An atom's number is its place in the cell, and a bonded neighbour is any atom within about 1.3 times the sum of the covalent radii, which at a saddle can be a mere contact. Energies count from the surface before the step, with any arriving gas far away. An imaginary wavenumber is from DFT's curvature along a direction that the optimiser's model gave, so its size is a lower limit. Atoms' moments are Hirshfeld's. Where a molecule has no bound empty level, its LUMO is a state of its box. The dipole is the whole cell's, and is positive where its positive end is on top.", "in_order": [{"state": "the surface before the step", "is": "a minimum", "bonded_neighbours_Å": {"Al57": "Ru38 2.57, Ru36 2.57, Ru54 2.58, Ru52 2.58, Ru51 2.58, Ru49 2.58, Al44 2.96, Al41 2.97, Al59 2.98, Al63 2.98", "Al59": "Ru40 2.57, Ru38 2.57, Ru53 2.58, Ru51 2.58, Ru56 2.58, Ru54 2.58, Al43 2.96, Al46 2.97, Al57 2.98, Al61 2.98"}, "bader_charges_e": {"Al57": 1.72, "Al59": 1.72}, "moments_muB": {"cell": 0.06, "Al57": 0.01, "Al59": 0.01}, "work_function_eV": 4.83, "cell's_moment_by_method_muB": {"r²SCAN+rVV10": 0.1, "rev-vdW-DF2": 0.0, "RPBE": 0.0}, "dipole_e_Å": 0.0}, {"state": "the arriving gas", "is": "a molecule of SF₆", "lengths_Å": {"F66–S65": 1.57}, "bonded_neighbours_Å": {"S65": "F67 1.57, F71 1.57, F69 1.57, F70 1.57, F66 1.57, F68 1.57", "F66": "S65 1.57"}, "bader_charges_e": {"S65": 4.15, "F66": -0.69}, "homo_lumo_gap_eV": {"r²SCAN+rVV10": 8.23}}, {"state": "the path's start", "is": "a minimum", "energy_eV": -0.28, "lengths_Å": {"F66–S65": 1.58, "Al57–F66": 4.58, "Al59–S65": 4.44}, "bonded_neighbours_Å": {"Al57": "Ru36 2.57, Ru38 2.57, Ru51 2.58, Ru52 2.58, Ru54 2.58, Ru49 2.58, Al41 2.96, Al44 2.97, Al59 2.98, Al63 2.98", "Al59": "Ru38 2.55, Ru40 2.55, Ru54 2.57, Ru56 2.57, Ru51 2.58, Ru53 2.58, Al46 2.95, Al43 2.96, Al57 2.98, Al61 2.98", "S65": "F68 1.57, F67 1.57, F71 1.57, F66 1.58, F70 1.58, F69 1.58", "F66": "S65 1.58"}, "bader_charges_e": {"Al57": 1.72, "Al59": 1.74, "S65": 4.12, "F66": -0.7, "sum over the atoms from the gas": -0.07}, "moments_muB": {"cell": 0.04, "Al57": 0.01, "Al59": 0.01, "S65": 0.0, "F66": 0.0}, "work_function_eV": 4.66, "dipole_e_Å": 0.1}, {"state": "the saddle", "is": "a saddle", "energy_eV": 0.03, "lengths_Å": {"F66–S65": 1.63, "Al57–F66": 4.29, "Al59–S65": 4.04}, "imaginary_wavenumber_per_cm": 458, "bonded_neighbours_Å": {"Al57": "Ru36 2.56, Ru38 2.56, Ru52 2.57, Ru51 2.58, Ru54 2.58, Ru49 2.59, Al41 2.95, Al44 2.97, Al63 2.98, Al59 2.98", "Al59": "Ru38 2.54, Ru40 2.54, Ru54 2.57, Ru56 2.57, Ru51 2.60, Ru53 2.60, Al43 2.93, Al46 2.93, Al57 2.98, Al61 2.98", "S65": "F68 1.58, F67 1.58, F71 1.61, F66 1.63, F70 1.75, F69 1.75", "F66": "S65 1.63"}, "bader_charges_e": {"Al57": 1.73, "Al59": 1.78, "S65": 3.38, "F66": -0.65, "sum over the atoms from the gas": -0.46}, "moments_muB": {"cell": -0.31, "Al57": 0.01, "Al59": 0.01, "S65": -0.08, "F66": -0.03}, "work_function_eV": 5.03, "dipole_e_Å": -0.11, "other_bonds_since_the_reactants": "Ru51–F69 and Ru53–F70 formed"}, {"state": "the path's end", "is": "a minimum", "energy_eV": -2.98, "lengths_Å": {"F66–S65": 2.87, "Al57–F66": 3.42, "Al59–S65": 3.49}, "bonded_neighbours_Å": {"Al57": "Ru38 2.53, Ru36 2.55, Ru52 2.55, Ru49 2.58, Ru51 2.61, Ru54 2.62, Al44 2.93, Al63 2.98, Al59 2.98, Al41 2.99", "Al59": "F66 1.78, Ru53 2.53, Ru51 2.53, Ru38 2.55, Ru40 2.55, Ru54 2.74, Ru56 2.74, Al43 2.81, Al57 2.98, Al61 2.98, Al46 3.12", "S65": "F71 1.55, F67 1.59, F68 1.59, F69 2.07, F70 2.08", "F66": "Al59 1.78"}, "bader_charges_e": {"Al57": 1.74, "Al59": 2.11, "S65": 2.65, "F66": -0.86, "sum over the atoms from the gas": -1.57}, "moments_muB": {"cell": -0.57, "Al57": 0.02, "Al59": 0.0, "S65": 0.0, "F66": -0.02}, "work_function_eV": 5.15, "dipole_e_Å": -0.17, "other_bonds_since_the_reactants": "Ru51–F69, Ru53–F70 and Al59–F66 formed"}]}, "structures": {"about": "Positions in Å of the reacting groups and the atoms that hold them, with the vacuum along +z. The minima and saddles are r²SCAN+rVV10's. The slab is periodic in its plane, so two bonded atoms may be printed a cell apart.", "the path's start": "Ru51 5.96 4.21 12.30; Ru53 8.93 4.21 12.30; Al57 4.47 6.31 12.28; Al59 7.44 6.32 12.27; S65 7.44 4.56 16.34; F66 7.45 6.01 15.74; F67 6.32 4.98 17.36; F68 8.55 4.98 17.38; F69 6.33 4.14 15.30; F70 8.57 4.13 15.31; F71 7.44 3.10 16.93", "the saddle": "Ru51 5.95 4.20 12.34; Ru53 8.94 4.20 12.34; Al57 4.46 6.31 12.28; Al59 7.44 6.33 12.24; S65 7.44 4.54 15.86; F66 7.43 6.10 15.38; F67 6.30 4.83 16.92; F68 8.57 4.85 16.92; F69 6.20 4.20 14.67; F70 8.67 4.21 14.67; F71 7.44 2.98 16.26", "the path's end": "Ru51 5.87 4.15 12.40; Ru53 9.01 4.15 12.40; Al57 4.47 6.35 12.26; Al59 7.44 6.13 12.29; S65 7.44 4.94 15.57; F66 7.44 7.16 13.75; F67 6.30 5.54 16.50; F68 8.58 5.54 16.50; F69 5.90 4.08 14.49; F70 8.99 4.08 14.49; F71 7.44 3.58 16.30"}, "notes_on_the_results": {"doubts": ["In r²SCAN+rVV10 this slab is slightly lower with weak magnetic moments, which may be an artefact of the functional."]}, "run_times": ["search for the step's paths with the learned potential PET-MAD and D3(BJ) (71 atoms): 1,930 s on 16 vCPUs (AMD EPYC).", "starts for a second search with the learned potential PET-MAD and D3(BJ) (71 atoms): 190 s on 8 vCPUs (Intel Xeon).", "searches for saddles and their ends with a learned potential, and not DFT (71 atoms): 121 s on one shared H100.", "r²SCAN+rVV10 relaxation, with the learned potential PET-MAD choosing the steps, 5 runs (64 to 71 atoms): 144 to 7,795 s each on 16 vCPUs (AMD EPYC, AMD EPYC 9755, Intel Xeon).", "r²SCAN+rVV10 single point, with a search for lower electronic states, 8 runs (64 to 71 atoms): 1,128 to 2,170 s each on 16 vCPUs (AMD EPYC, AMD EPYC 9755, Intel Xeon, Intel Xeon 6975P-C).", "r²SCAN+rVV10 relaxation of a molecule in the DFT code, with the learned potential PET-MAD choosing the steps (7 atoms): 19 s on 8 vCPUs (AMD EPYC).", "r²SCAN+rVV10 single point of a molecule in the DFT code, with a search for lower electronic states (7 atoms): 17 s on 8 vCPUs (AMD EPYC).", "r²SCAN+rVV10 search for saddles and their ends in the DFT code, with the learned potential PET-MAD choosing the steps (71 atoms): 9,386 s on 16 vCPUs (AMD EPYC).", "rev-vdW-DF2 single point, with a search for lower electronic states, 2 runs (64 to 71 atoms): 321 to 410 s each on 16 vCPUs (AMD EPYC 9755, Intel Xeon).", "RPBE single point, with a search for lower electronic states, 2 runs (64 to 71 atoms): 513 to 560 s each on 16 vCPUs (AMD EPYC 9755, Intel Xeon).", "rev-vdW-DF2 single point of a molecule in the DFT code, with a search for lower electronic states (7 atoms): 13 s on 8 vCPUs (AMD EPYC).", "RPBE single point of a molecule in the DFT code, with a search for lower electronic states (7 atoms): 8 s on 8 vCPUs (AMD EPYC).", "rev-vdW-DF2 single points on 3 structures in the DFT code, with a search for lower electronic states (71 atoms): 1,019 s on 16 vCPUs (Intel Xeon).", "RPBE single points on 3 structures in the DFT code, with a search for lower electronic states (71 atoms): 1,132 s on 16 vCPUs (AMD EPYC 9755).", "r²SCAN+rVV10 force constants by finite differences in the DFT code, 4 runs (64 to 71 atoms): 322 to 8,103 s each on 16 vCPUs (AMD EPYC, Intel Xeon).", "r²SCAN+rVV10 force constants by finite differences in the DFT code (7 atoms): 94 s on 8 vCPUs (AMD EPYC)."]}